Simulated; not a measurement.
{"formula": "Ca10V3O12(PO4)3F2", "space_group": "P-6", "property": "dielectric response", "method": {"name": "r²SCAN perturbation theory, at 0 K", "program": "dft", "known_error": "In our tests against measurements, in r²SCAN, electronic permittivities under 5, in transition metals' compounds, were typically 10% off (4 crystals), and static ones under 20 were 4% off (85, mostly measured at room temperature)."}, "notes": ["The indices and the reflectance, at normal incidence, hold well below the gap and above the vibrations, and the polarisability is by Clausius and Mossotti's relation. A single permittivity is a mean over directions, and the single index and the reflectance follow from the mean electronic permittivity. The principal indices are listed lowest first, and the birefringence is their spread.", "Tensors have x along a and y in the plane of a and b, and a Born tensor is that of the atom at its site's listed position, with a row for each direction of the field. An element's sites are numbered in the structure's order.", "The listed frequencies are harmonic, at Γ and transverse, with each degenerate set given once. Stability away from Γ wasn't calculated.", "The static permittivity is for a cell that keeps its shape, so it leaves out any part from a piezoelectric strain.", "The remaining notes are on the crystal's structure and ground state.", "In our tests on thirteen oxides of pentavalent V, the gap in r²SCAN was from 13% narrower than the measured one to 30% wider, and more often wider."], "caution": "Some of these results are doubtful; see the notes after them.", "structure": {"cell": {"a": 9.568, "c": 6.893}, "sites": [["Ca", "2g", 0, 0, 0.2507], ["Ca", "2h", "1/3", "2/3", 0.255], ["Ca", "3j", 0.4183, 0.0902, 0], ["Ca", "3k", 0.4203, 0.3217, 0.5], ["V", "3j", 0.0618, 0.6993, 0], ["P", "3k", 0.043, 0.3036, 0.5], ["O", "3j", 0.1826, 0.1577, 0], ["O", "3j", 0.1955, 0.4649, 0], ["O", "3k", 0.0731, 0.8657, 0.5], ["O", "3k", 0.1633, 0.4853, 0.5], ["O", "6l", -0.0023, 0.5746, 0.1947], ["O", "6l", 0.3185, 0.0682, 0.3204], ["F", "1e", "2/3", "1/3", 0], ["F", "1f", "2/3", "1/3", 0.5]], "relaxed_in": "r²SCAN", "starting_structure": "a calculated one from the Materials Project"}, "values": {"static_permittivity": 10.2, "electronic_permittivity": 3.06, "ionic_permittivity": 7.12, "refractive_index": 1.75, "principal_refractive_indices": [1.744, 1.752, 1.752], "birefringence": 0.008, "reflectance_below_the_gap": 0.074, "electronic_polarisability_Å3_per_formula_unit": 53.1, "static_permittivity_tensor": [[11.3, 0, 0], [0, 11.3, 0], [0, 0, 7.99]], "electronic_permittivity_tensor": [[3.07, 0, 0], [0, 3.07, 0], [0, 0, 3.04]], "born_charges_e": [{"site": "Ca1", "mean": 2.54, "tensor": [[2.52, -0.21, 0], [0.21, 2.52, 0], [0, 0, 2.59]]}, {"site": "Ca2", "mean": 2.42, "tensor": [[2.33, -0.13, 0], [0.13, 2.33, 0], [0, 0, 2.6]]}, {"site": "Ca3", "mean": 2.48, "tensor": [[2.68, -0.08, 0], [-0.4, 2.57, 0], [0, 0, 2.19]]}, {"site": "Ca4", "mean": 2.59, "tensor": [[2.38, -0.07, 0], [0.02, 2.51, 0], [0, 0, 2.87]]}, {"site": "V", "mean": 3.31, "tensor": [[3.66, -0.31, 0], [-0.42, 3.2, 0], [0, 0, 3.06]]}, {"site": "P", "mean": 3.36, "tensor": [[3.03, 0.12, 0], [0.06, 3.69, 0], [0, 0, 3.36]]}, {"site": "O1", "mean": -1.91, "tensor": [[-1.16, -0.23, 0], [-0.36, -3.41, 0], [0, 0, -1.15]]}, {"site": "O2", "mean": -1.75, "tensor": [[-2.51, 0.8, 0], [0.8, -1.77, 0], [0, 0, -0.99]]}, {"site": "O3", "mean": -1.75, "tensor": [[-2.2, -0.32, 0], [-0.32, -1.61, 0], [0, 0, -1.43]]}, {"site": "O4", "mean": -1.83, "tensor": [[-1.24, -0.29, 0], [-0.29, -2.7, 0], [0, 0, -1.57]]}, {"site": "O5", "mean": -1.7, "tensor": [[-1.04, 0.08, 0.19], [0.1, -1.66, 0.72], [0.19, 0.82, -2.4]]}, {"site": "O6", "mean": -1.76, "tensor": [[-1.35, 0.08, 0.12], [0.14, -1.7, 0.4], [0.14, 0.44, -2.25]]}, {"site": "F1", "mean": -1.29, "tensor": [[-1.61, 0.06, 0], [-0.06, -1.61, 0], [0, 0, -0.66]]}, {"site": "F2", "mean": -1.34, "tensor": [[-1.58, 0.07, 0], [-0.07, -1.58, 0], [0, 0, -0.85]]}], "infrared_active_frequencies_cm-1": [80, 88, 98, 99, 129, 142, 155, 161, 167, 177, 179, 207, 209, 215, 220, 239, 247, 255, 256, 266, 270, 278, 302, 311, 373, 378, 389, 398, 440, 448, 452, 560, 572, 600, 826, 860, 863, 894, 952, 1019, 1029, 1068], "permittivity_that_each_adds": [0.06, 1.25, 0.17, 0.12, 0.08, 0.0, 0.0, 0.13, 0.06, 0.04, 0.83, 1.42, 0.01, 0.07, 0.07, 0.06, 0.5, 0.38, 0.11, 0.12, 0.39, 0.0, 0.27, 0.09, 0.03, 0.02, 0.03, 0.0, 0.04, 0.01, 0.04, 0.02, 0.06, 0.04, 0.23, 0.14, 0.02, 0.01, 0.0, 0.1, 0.06, 0.04], "other_optical_frequencies_cm-1": [15, 107, 107, 124, 143, 144, 150, 181, 185, 203, 204, 215, 216, 224, 224, 230, 251, 257, 272, 290, 308, 310, 361, 375, 386, 418, 428, 438, 468, 564, 566, 600, 833, 858, 898, 909, 949, 1024, 1025, 1115], "highest_polar_longitudinal_frequency_cm-1": 1093}, "ground_state": {"method": "r²SCAN", "program": "dft", "energy_above_hull_meV_per_atom": 4, "magnetic_order": "none"}, "notes_on_the_results": {"notes": ["Of the 7.12 that the ions add to the mean permittivity, 1.42 comes from the vibration at 207 cm⁻¹ (kinetic energy 59% Ca, 28% O and 11% V), 1.25 from that at 88 cm⁻¹ (42% O and 39% Ca) and 0.83 from that at 179 cm⁻¹ (44% O, 41% Ca and 12% V). The polar vibrations' mean frequency, weighted by what each adds and taken over inverse squares, is 155 cm⁻¹.", "The lowest optical vibration's kinetic energy is 62% O and 30% Ca, and the highest one's 57% O and 42% P.", "The lowest frequency is too near zero to tell whether the crystal would distort, since for such a vibration a real one under 20 cm⁻¹ can't be told from an imaginary one.", "The stiffness against its softest strain is too small, or too uncertain, to tell whether the structure is mechanically stable."]}, "run_times": {"this_property": ["r²SCAN DFPT Γ-point phonons, permittivity and Born charges with their ground state (42 atoms, 36 k-points, further k-points of its own for the field's response): 3.7 min on 16 vCPUs (Intel Xeon)."]}}